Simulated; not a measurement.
{"formula": "AgZnInTe3", "space_group": "Cm", "property": "Raman spectrum", "method": {"name": "harmonic modes at Γ, from force constants by displacements in r²SCAN+rVV10, and Born charges and Raman tensors by perturbation theory in r²SCAN, with Placzek's formula for a powder's areas at 532 nm and 300 K, off resonance", "program": "The DFT code, with our own scripts for the modes, their symmetries and their areas", "known_error": "In our tests on 40 insulators, half of 110 measured Raman lines were met within 1.4%, and nine in ten within 7%."}, "notes": ["Strongest means of largest area. Widths aren't calculated, and a narrow line may stand taller.", "Only a few kinds of bond are examined in naming a mode's motion, so it may also stretch others.", "Stability away from Γ wasn't calculated.", "The values leave out spin–orbit coupling.", "The remaining notes are on the crystal's structure and ground state.", "r²SCAN+rVV10 puts Cu's and Ag's filled d levels too high, so such a compound's gap is typically 0.6 to 1.1 eV too narrow, and can close.", "With spin–orbit coupling a gap in r²SCAN+rVV10 is usually too narrow, so it needn't be nearer the real one than the gap without."], "caution": "Some of these results are doubtful; see the notes after them.", "structure": {"cell": {"a": 14.823, "b": 4.45, "c": 6.367, "beta": 115.52}, "sites": [["Ag", "2a", 0, 0, 0], ["Zn", "2a", 0.3389, 0, 0.3382], ["In", "2a", 0.6688, 0, 0.6552], ["Te", "2a", 0.1746, 0, 0.9364], ["Te", "2a", 0.4945, 0, 0.2489], ["Te", "2a", 0.8377, 0, 0.5656]], "relaxed_in": "r²SCAN+rVV10", "starting_structure": "a calculated one, made by putting other elements into a structure from the Materials Project or the Crystallography Open Database and relaxing it with the learned potential PET-OMat"}, "values": {"lines_allowed_by_symmetry": 15, "strongest_line_cm-1": null, "strongest_line_percent_of_area": null, "strongest_line_efficiency_1e-9_per_cm_per_sr": null, "total_efficiency_1e-9_per_cm_per_sr": null, "lines": [{"frequency_cm-1": 29, "symmetry": "A″", "area_percent_of_strongest": null, "kinetic_energy_and_motion": "Te 45%, Ag 39%"}, {"frequency_cm-1": 47, "symmetry": "A″", "area_percent_of_strongest": null, "kinetic_energy_and_motion": "Te 49%, In 27%, Zn 24%"}, {"frequency_cm-1": 54, "symmetry": "A′", "area_percent_of_strongest": null, "kinetic_energy_and_motion": "Ag 40%, Te 35%, In 17%"}, {"frequency_cm-1": 61, "symmetry": "A′", "area_percent_of_strongest": null, "kinetic_energy_and_motion": "Te 37%, Ag 28%, In 19%"}, {"frequency_cm-1": 109, "symmetry": "A′", "area_percent_of_strongest": null, "kinetic_energy_and_motion": "Te 52%, Ag 28%"}, {"frequency_cm-1": 114, "symmetry": "A′", "area_percent_of_strongest": null, "kinetic_energy_and_motion": "Te 39%, Ag 36%; stretches Ag–Te"}, {"frequency_cm-1": 125, "symmetry": "A′", "area_percent_of_strongest": null, "kinetic_energy_and_motion": "Te 66%, Ag 29%; stretches Ag–Te"}, {"frequency_cm-1": 135, "symmetry": "A′", "area_percent_of_strongest": null, "kinetic_energy_and_motion": "Te 95%"}, {"frequency_cm-1": 137, "symmetry": "A″", "area_percent_of_strongest": null, "kinetic_energy_and_motion": "Te 54%, Ag 45%; stretches Ag–Te"}, {"frequency_cm-1": 152, "symmetry": "A″", "area_percent_of_strongest": null, "kinetic_energy_and_motion": "Te 54%, In 45%"}, {"frequency_cm-1": 162, "symmetry": "A′", "area_percent_of_strongest": null, "kinetic_energy_and_motion": "Zn 56%, Te 30%; stretches Zn–Te"}, {"frequency_cm-1": 167, "symmetry": "A″", "area_percent_of_strongest": null, "kinetic_energy_and_motion": "Zn 60%, Te 40%; stretches Zn–Te"}, {"frequency_cm-1": 172, "symmetry": "A′", "area_percent_of_strongest": null, "kinetic_energy_and_motion": "Te 46%, In 42%"}, {"frequency_cm-1": 179, "symmetry": "A′", "area_percent_of_strongest": null, "kinetic_energy_and_motion": "In 43%, Te 43%"}, {"frequency_cm-1": 189, "symmetry": "A′", "area_percent_of_strongest": null, "kinetic_energy_and_motion": "Zn 47%, Te 43%; stretches Zn–Te"}], "optical_modes_by_where_symmetry_allows_them": {"Raman and infrared": "10A′ + 5A″"}, "mean_electronic_permittivity": 9.14}, "ground_state": {"method": "r²SCAN+rVV10", "program": "dft", "energy_above_hull_meV_per_atom": 14, "magnetic_order": "none"}, "notes_on_the_results": {"notes": ["In r²SCAN+rVV10 the least direct gap is only 0.57 eV, under our limit of 0.7 eV, below which a response of third order depends strongly on the gap, and may not be converged. So the lines' areas are unsettled, and nothing that rests on them counts as a value.", "Its lines under 50 cm⁻¹ aren't counted among the strongest, in the shares or in the efficiencies. They lie close to the laser's own line, and their areas go nearly as the inverse square of an unsure frequency. As calculated, and in percent of the strongest line above 50 cm⁻¹, those areas are 18 at 29 and 36 at 47 cm⁻¹.", "By the unsettled areas, the line of largest area above 50 cm⁻¹, at 125 cm⁻¹ and of symmetry A′, has an efficiency of 5047 × 10⁻⁹ per cm and steradian, and 28% of the area of all the transverse lines above 50 cm⁻¹. Together, they have 18161 × 10⁻⁹ per cm and steradian.", "The line at 135 cm⁻¹ is 89% as strong as the strongest, so a small error could make them change places.", "In the vibration at 125 cm⁻¹, with the largest move of an atom taken as 0.1 Å, the first-order changes of length include 0.00 to +0.03 Å for Zn–Te (2.60 to 2.67 Å long, and changing most at 2.60), −0.17 to +0.04 Å for Ag–Te (2.75 to 2.79 Å long, and changing most at 2.78) and +0.01 to +0.04 Å for In–Te (2.76 to 2.83 Å long, and changing most at 2.83).", "With a least direct gap of only 0.57 eV in r²SCAN+rVV10, the Raman strengths are rough, and in our test a gap of 1.2 eV gave ZnO the wrong strongest line. They grow fast as a gap narrows, so any error in the gap shows in them, and a laser of 2.33 eV that is near the real gap, or above it, gives other strengths, by resonance.", "Polar modes are given at their transverse frequencies, with only the Raman area that is scattered within about 15 cm⁻¹ of those. Their longitudinal and oblique waves scatter at other frequencies, up to 200 cm⁻¹, and are left out of the lines, the total and the shares."]}, "run_times": {"this_property": ["r²SCAN+rVV10 finite-difference Γ-point phonons with their ground state (6 atoms, 192 k-points): 8 s on one H100 GPU.", "r²SCAN DFPT permittivity and Born charges with their ground state (6 atoms, 192 k-points, further k-points of its own for the field's response): 6 s on one H100 GPU.", "r²SCAN DFPT Raman tensors and χ⁽²⁾ with their ground state (6 atoms, 100 k-points, 847-point k-mesh for the density and further k-points of its own for the field's response): 44 s on one H100 GPU.", "Together these used 58 s of an H100."]}}